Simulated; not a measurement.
{"material": "amorphous B₀.₇Sr₀.₃O₁.₃₅ on GaN", "family": "amorphous insulators on GaN and silicon carbide", "design": {"channel": "GaN", "host": "B", "guest": "Sr", "share": 0.3, "nitrogen": 0}, "what": "one cell of amorphous B₀.₇Sr₀.₃O₁.₃₅", "formula": "Sr16B36O70", "method": "Quenched from the melt with the learned potential PET-MAD, which also gave the vibrations, and relaxed with its cell in r²SCAN (our DFT code). The gap with vibrations is from one snapshot, so its difference from the gap at rest is noisy. A gap is at Γ. It passes over one filled level for every 20 anions, and up to as many empty ones that are spread over fewer than ten atoms. The optical permittivity is from r²SCAN in VASP.", "check_against_measurements": {"summary": "Barriers for holes were compared with 18 photoemission values from three groups, mostly of simple oxides on GaN. A change of insulator within one group's values was 0.63 eV off, against 1.03 eV for predicting no change, but among the metal oxides alone it was hardly better than predicting no change. Barriers for electrons failed the same check (1.6 eV off, no better than no change), and oxynitrides, the interface's own dipole and the other properties are unchecked.", "properties": {"barrier for holes": {"bar": "missed, with an error in a change of 0.63 eV, where 0.5 was allowed and predicting no change gives 1.03", "least_change_taken_as_resolved": "0.65 eV"}}, "failed": {"barrier for electrons": "an error in a change of 1.63 eV, against a bar of 0.50 and 1.60 for predicting no change"}}, "known_limit": "Against 12 measured cases on GaN and SiC, ten of this method's conduction edges were within about 0.8 eV, as often high as low. MgO's was about 3 eV too low, and that of an oxide of Al and Ti 1.5 eV too high. So a change in the barrier for electrons between insulators was no better than predicting none.", "caveats": ["By our own rule, a cell is partly crystallised if its cations' strongest Bragg peak is over half a perfect crystal's. Glassy ones have 0.15 to 0.4 of it, and some lie between.", "The hybrid's gaps of these glasses can miss those of real films by about 2 eV either way. Silica's is 9.9 eV against a measured 8.9 (Afanas'ev and Stesmans, 2000), and MgO's barriers on GaN are 2.3 eV for holes and 0.1 for electrons, against a measured 1.2 and 2.8 (Supardan and colleagues, 2019)."], "quench_ps": 14.1, "partly_crystallised": false, "density_g_cm3": 2.64, "optical_permittivity_zz": 2.281, "gap_ev": {"r2scan": 4.735, "hse06": 5.814, "dielectric_dependent_pbe0": 8.383, "dielectric_dependent_pbe0_with_vibrations": 8.156}, "cations": {"B": {"anions_around": 2.861, "median_bond_angstrom": 1.373}, "Sr": {"anions_around": 7.188, "median_bond_angstrom": 2.581}}, "largest_force_left_ev_angstrom": 0.127, "structure_from_learned_potential": {"lattice_angstrom": [[12.772, 0.0, 0.0], [0.0, 12.772, 0.0], [0.0, 0.0, 12.772]], "sites_fractional": [["O", 0.119, 0.2099, 0.0584], ["Sr", 0.0913, 0.0699, 0.9221], ["O", 0.6775, 0.9331, 0.6831], ["B", 0.2997, 0.8927, 0.6061], ["Sr", 0.551, 0.8927, 0.5512], ["B", 0.3284, 0.0727, 0.931], ["B", 0.8804, 0.8379, 0.8577], ["O", 0.2623, 0.8794, 0.0319], ["O", 0.503, 0.3307, 0.5845], ["O", 0.8627, 0.2267, 0.4407], ["B", 0.5901, 0.7426, 0.8751], ["B", 0.2897, 0.5967, 0.9531], ["Sr", 0.262, 0.3228, 0.9622], ["B", 0.5487, 0.4908, 0.3586], ["O", 0.8489, 0.9651, 0.1132], ["O", 0.0861, 0.7595, 0.2808], ["B", 0.0887, 0.2856, 0.7792], ["O", 0.5073, 0.1264, 0.3448], ["B", 0.2511, 0.4559, 0.196], ["O", 0.3025, 0.3807, 0.1566], ["O", 0.0856, 0.1972, 0.2521], ["B", 0.5824, 0.2596, 0.5786], ["B", 0.0243, 0.8137, 0.4691], ["Sr", 0.4559, 0.2959, 0.261], ["B", 0.809, 0.0626, 0.897], ["B", 0.0003, 0.4571, 0.9553], ["B", 0.109, 0.5552, 0.9726], ["Sr", 0.7854, 0.5296, 0.9018], ["O", 0.6436, 0.4435, 0.0085], ["O", 0.0321, 0.2054, 0.7713], ["O", 0.6463, 0.4939, 0.3846], ["O", 0.0997, 0.4522, 0.0086], ["B", 0.5078, 0.6404, 0.6585], ["O", 0.1849, 0.6255, 0.9912], ["O", 0.4568, 0.4819, 0.3296], ["O", 0.8021, 0.4015, 0.4017], ["O", 0.0311, 0.7383, 0.5294], ["B", 0.9827, 0.4326, 0.5492], ["O", 0.2971, 0.505, 0.9014], ["O", 0.9169, 0.403, 0.9485], ["O", 0.4623, 0.572, 0.7145], ["O", 0.263, 0.9765, 0.5393], ["B", 0.5023, 0.2862, 0.7998], ["B", 0.1018, 0.2049, 0.1558], ["B", 0.7011, 0.3929, 0.369], ["B", 0.3403, 0.9896, 0.2749], ["O", 0.9754, 0.8126, 0.8075], ["Sr", 0.3468, 0.1138, 0.7089], ["O", 0.7897, 0.8449, 0.8004], ["O", 0.0507, 0.5078, 0.5674], ["O", 0.3106, 0.0606, 0.041], ["O", 0.6348, 0.6549, 0.8879], ["O", 0.9074, 0.0392, 0.9406], ["O", 0.8773, 0.8526, 0.9628], ["B", 0.3602, 0.7654, 0.3887], ["O", 0.4454, 0.972, 0.2647], ["B", 0.5999, 0.3662, 0.0519], ["B", 0.9011, 0.9741, 0.2043], ["Sr", 0.322, 0.8278, 0.8537], ["O", 0.2612, 0.6178, 0.5656], ["O", 0.675, 0.2823, 0.6325], ["O", 0.9065, 0.394, 0.6241], ["O", 0.7441, 0.997, 0.958], ["O", 0.5951, 0.3544, 0.7897], ["O", 0.2744, 0.9623, 0.1959], ["B", 0.329, 0.0222, 0.4685], ["O", 0.3981, 0.0143, 0.8787], ["O", 0.015, 0.8869, 0.3998], ["O", 0.3046, 0.7087, 0.3302], ["O", 0.1381, 0.907, 0.8299], ["O", 0.8549, 0.8986, 0.6331], ["O", 0.7801, 0.1183, 0.8149], ["B", 0.2865, 0.9648, 0.0853], ["O", 0.296, 0.0285, 0.3657], ["O", 0.9749, 0.3764, 0.4564], ["O", 0.4214, 0.3363, 0.8455], ["B", 0.0343, 0.8478, 0.2878], ["B", 0.8445, 0.9537, 0.0042], ["O", 0.2021, 0.5315, 0.2352], ["O", 0.5469, 0.2955, 0.0939], ["B", 0.7715, 0.8933, 0.7029], ["O", 0.2246, 0.6797, 0.7372], ["O", 0.0245, 0.9552, 0.6942], ["O", 0.5545, 0.7082, 0.6063], ["O", 0.5109, 0.1868, 0.7663], ["Sr", 0.8624, 0.1953, 0.6636], ["B", 0.4795, 0.1539, 0.4529], ["B", 0.2484, 0.6974, 0.6345], ["O", 0.2651, 0.145, 0.8818], ["Sr", 0.1517, 0.6067, 0.4153], ["B", 0.4035, 0.298, 0.5464], ["B", 0.8504, 0.4518, 0.6968], ["B", 0.9377, 0.9687, 0.6297], ["O", 0.3785, 0.9124, 0.6722], ["O", 0.5367, 0.8239, 0.8635], ["O", 0.6017, 0.9699, 0.3741], ["Sr", 0.4894, 0.5144, 0.8944], ["B", 0.8782, 0.3296, 0.4318], ["O", 0.0173, 0.5665, 0.915], ["O", 0.4118, 0.2454, 0.4494], ["B", 0.0503, 0.8911, 0.7781], ["O", 0.3185, 0.3071, 0.6028], ["O", 0.6486, 0.314, 0.3281], ["O", 0.9963, 0.9138, 0.2144], ["Sr", 0.2334, 0.7358, 0.152], ["O", 0.4145, 0.8274, 0.4408], ["B", 0.6754, 0.3443, 0.7224], ["Sr", 0.2875, 0.4753, 0.6999], ["O", 0.7668, 0.3965, 0.7465], ["O", 0.8701, 0.0359, 0.2834], ["Sr", 0.5936, 0.0158, 0.8384], ["Sr", 0.006, 0.0978, 0.396], ["O", 0.5765, 0.1725, 0.5163], ["O", 0.87, 0.547, 0.7305], ["B", 0.5211, 0.0155, 0.3298], ["Sr", 0.7181, 0.1279, 0.3578], ["Sr", 0.0301, 0.646, 0.7092], ["O", 0.3666, 0.6626, 0.9767], ["O", 0.9361, 0.0519, 0.5664], ["O", 0.1489, 0.3624, 0.7919], ["O", 0.4218, 0.0654, 0.5045], ["O", 0.2456, 0.8015, 0.5942]]}, "structure_after_r2scan": {"lattice_angstrom": [[12.329, 0.127, 0.185], [0.127, 12.122, 0.209], [0.185, 0.209, 12.258]], "sites_fractional": [["O", 0.1043, 0.1837, 0.1088], ["Sr", 0.0891, 0.0129, 0.9923], ["O", 0.6723, 0.9166, 0.7078], ["B", 0.2783, 0.9093, 0.6068], ["Sr", 0.5425, 0.8652, 0.5656], ["B", 0.3331, 0.0586, 0.9649], ["B", 0.8987, 0.8625, 0.8763], ["O", 0.2426, 0.8814, 0.0447], ["O", 0.4764, 0.3502, 0.5765], ["O", 0.8715, 0.2577, 0.4487], ["B", 0.5651, 0.7263, 0.9228], ["B", 0.246, 0.5897, 0.966], ["Sr", 0.2029, 0.3073, 0.9558], ["B", 0.6029, 0.485, 0.188], ["O", 0.8794, 0.0368, 0.1149], ["O", 0.0837, 0.7582, 0.2789], ["B", 0.1056, 0.2634, 0.6792], ["O", 0.5308, 0.1183, 0.3438], ["B", 0.2714, 0.4238, 0.1748], ["O", 0.3196, 0.3501, 0.1195], ["O", 0.1244, 0.2208, 0.3079], ["B", 0.5685, 0.2847, 0.5766], ["B", 0.0634, 0.7686, 0.397], ["Sr", 0.4857, 0.2587, 0.209], ["B", 0.8055, 0.1092, 0.8957], ["B", 0.9586, 0.4447, 0.0439], ["B", 0.0646, 0.5542, 0.0345], ["Sr", 0.7755, 0.5293, 0.9417], ["O", 0.6433, 0.3894, 0.0026], ["O", 0.0422, 0.2238, 0.6137], ["O", 0.703, 0.4917, 0.2136], ["O", 0.074, 0.4395, 0.056], ["B", 0.5121, 0.6276, 0.6938], ["O", 0.1443, 0.6268, 0.0174], ["O", 0.5051, 0.4769, 0.1685], ["O", 0.8381, 0.4116, 0.3232], ["O", 0.0565, 0.6943, 0.474], ["B", 0.9783, 0.4458, 0.5656], ["O", 0.2483, 0.4994, 0.9066], ["O", 0.8823, 0.3793, 0.0273], ["O", 0.4432, 0.5841, 0.76], ["O", 0.2508, 0.0099, 0.5461], ["B", 0.4749, 0.285, 0.7936], ["B", 0.1124, 0.2029, 0.2088], ["B", 0.7433, 0.3898, 0.274], ["B", 0.3696, 0.9554, 0.2944], ["O", 0.9945, 0.8498, 0.814], ["Sr", 0.3152, 0.1083, 0.7364], ["O", 0.7998, 0.841, 0.8342], ["O", 0.065, 0.4896, 0.6077], ["O", 0.3468, 0.0402, 0.0803], ["O", 0.6034, 0.6339, 0.9563], ["O", 0.9143, 0.0901, 0.9198], ["O", 0.9056, 0.8969, 0.9807], ["B", 0.333, 0.7204, 0.4526], ["O", 0.4786, 0.9449, 0.2839], ["B", 0.616, 0.2899, 0.0046], ["B", 0.9378, 0.0174, 0.2052], ["Sr", 0.316, 0.8207, 0.8589], ["O", 0.2964, 0.6599, 0.5566], ["O", 0.6584, 0.3183, 0.6324], ["O", 0.8812, 0.4207, 0.6275], ["O", 0.7524, 0.0343, 0.9705], ["O", 0.5629, 0.364, 0.7976], ["O", 0.3075, 0.9038, 0.2198], ["B", 0.3319, 0.0429, 0.4714], ["O", 0.398, 0.0058, 0.8932], ["O", 0.0407, 0.8857, 0.3907], ["O", 0.3002, 0.67, 0.3639], ["O", 0.1471, 0.9676, 0.7931], ["O", 0.8529, 0.8598, 0.6462], ["O", 0.7563, 0.1678, 0.8187], ["B", 0.2996, 0.9422, 0.1116], ["O", 0.314, 0.025, 0.3637], ["O", 0.9722, 0.4244, 0.4551], ["O", 0.3805, 0.3258, 0.8363], ["B", 0.0501, 0.8689, 0.2781], ["B", 0.8601, 0.0053, 0.0075], ["O", 0.2259, 0.5, 0.226], ["O", 0.5674, 0.2004, 0.0221], ["B", 0.7681, 0.8725, 0.7267], ["O", 0.1988, 0.6735, 0.7262], ["O", 0.0103, 0.9714, 0.656], ["O", 0.58, 0.6737, 0.6311], ["O", 0.496, 0.1864, 0.7514], ["Sr", 0.8397, 0.2127, 0.6448], ["B", 0.4906, 0.17, 0.4441], ["B", 0.2358, 0.719, 0.6316], ["O", 0.2484, 0.1219, 0.9311], ["Sr", 0.173, 0.5236, 0.426], ["B", 0.3959, 0.3401, 0.4971], ["B", 0.8341, 0.477, 0.7141], ["B", 0.9058, 0.9572, 0.6139], ["O", 0.3625, 0.9089, 0.6738], ["O", 0.5224, 0.8146, 0.8887], ["O", 0.6285, 0.9577, 0.4033], ["Sr", 0.4559, 0.4848, 0.9429], ["B", 0.8916, 0.3589, 0.4097], ["O", 0.9536, 0.5687, 0.0312], ["O", 0.4262, 0.2692, 0.4123], ["B", 0.056, 0.9327, 0.7538], ["O", 0.3026, 0.3937, 0.5098], ["O", 0.6802, 0.3033, 0.2745], ["O", 0.0259, 0.9356, 0.1926], ["Sr", 0.2628, 0.7077, 0.1777], ["O", 0.3869, 0.8135, 0.4623], ["B", 0.6519, 0.3695, 0.7313], ["Sr", 0.2778, 0.4792, 0.701], ["O", 0.7383, 0.4302, 0.7621], ["O", 0.922, 0.0655, 0.2988], ["Sr", 0.5897, 0.0316, 0.8583], ["Sr", 0.0436, 0.0932, 0.4501], ["O", 0.5831, 0.1978, 0.5103], ["O", 0.8716, 0.5645, 0.7607], ["B", 0.5493, 0.0015, 0.3465], ["Sr", 0.7491, 0.1237, 0.3763], ["Sr", 0.0029, 0.6873, 0.6714], ["O", 0.3332, 0.6482, 0.9911], ["O", 0.8664, 0.0381, 0.55], ["O", 0.173, 0.292, 0.7475], ["O", 0.4198, 0.0931, 0.5096], ["O", 0.2037, 0.8276, 0.6028]]}, "run_times": ["r²SCAN and HSE06 on the channel's crystal in our DFT code (4 atoms): 11 s on 16 vCPUs (Intel Xeon).", "melt, quench and vibrations of the glass with PET-MAD, 6 runs (122 atoms): 3,415 to 3,608 s each on 4 vCPUs (AMD EPYC).", "r²SCAN relaxation of the glass in our DFT code, 6 runs (122 atoms): 306 to 1,105 s each on 16 vCPUs (AMD EPYC, Intel Xeon).", "levels of the glass in our DFT code, once with HSE06 and twice with dielectric-dependent PBE0, 6 runs (122 atoms): 267 to 363 s each on 16 vCPUs (AMD EPYC).", "melt and quench of the insulator on the channel with PET-MAD, 10 runs (304 atoms): 1,252 to 2,907 s each on 16 vCPUs (AMD EPYC).", "r²SCAN relaxation of the stack in our DFT code, 10 runs (394 atoms): 636 to 1,874 s each on 16 vCPUs (Intel Xeon)."]}